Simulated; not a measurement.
{"formula": "Ag2BiAlS4", "space_group": "Pmn2_1", "property": "Pockels effect", "method": {"name": "r²SCAN perturbation theory for χ⁽²⁾, the Raman tensors, the Born charges and the vibrations at Γ, in a clamped cell at 0 K and at low optical frequency", "program": "The DFT code, with our own scripts for combining those by Veithen, Gonze and Ghosez's formula", "known_error": "In our tests on three crystals whose gaps in r²SCAN are under 1.5 eV, CdSe's r was 0.9 times the measured one, GaAs's 1.4 times, and CuCl's had the wrong sign."}, "notes": ["r is in Voigt's notation, with x, y and z along a, b and c. Symmetry gives the entries that aren't listed, and all change sign in the inverted crystal.", "Each largest value is over all polarisations of the light and directions of the field. The field's sense, which isn't given, is the one that makes r positive, and its parts' signs follow that.", "A field E changes the refractive index n by −n³rE/2.", "A direction in square brackets is a lattice vector's.", "Where a cation has a lone pair, as Pb, Bi and Sn can, r²SCAN can greatly overstate the polar distortion, as it did in PbTiO₃ and Sn₂P₂S₆.", "The tests that give the known error had no compound of Bi.", "The values leave out spin–orbit coupling.", "The remaining notes are on the crystal's structure and ground state.", "r²SCAN puts Cu's and Ag's filled d levels too high, so such a compound's gap is typically 0.6 to 1.1 eV too narrow, and can close.", "With spin–orbit coupling a gap in r²SCAN is usually too narrow, so it needn't be nearer the real one than the gap without."], "structure": {"cell": {"a": 8.925, "b": 6.715, "c": 6.375}, "sites": [["Ag", "4b", 0.2522, 0.1902, 0], ["Bi", "2a", 0, 0.2893, 0.4774], ["Al", "2a", 0, 0.6643, 0.9981], ["S", "2a", 0, 0.3439, 0.8862], ["S", "2a", 0, 0.6601, 0.3584], ["S", "4b", 0.2065, 0.8218, 0.8936]], "relaxed_in": "r²SCAN", "starting_structure": "a calculated one from the Alexandria database"}, "values": {"largest_r_pm_per_V": 5.51, "largest_n3r_pm_per_V": 111, "largest_n3r_over_the_permittivity_along_the_field_pm_per_V": 6.13, "of_the_largest_r": {"light_polarised": "at θ = 46° from z and φ = 0° from x", "field": "at θ = 80° from z and φ = 0° from x", "electrons_part_pm_per_V": 1.58, "ions_part_pm_per_V": 3.93, "clamped_permittivity_along_the_field": 20.1, "vibrations_that_give_most": [{"frequency_cm-1": 136, "part_pm_per_V": 3.35, "kinetic_energy": "71% on S and 24% on Bi"}]}, "of_the_largest_n3r_over_the_permittivity": {"light_polarised": "along [101]", "field": "at θ = 42° from z and φ = 0° from x", "refractive_index": 2.744, "r_pm_per_V": 4.41, "electrons_part_pm_per_V": 1.2, "ions_part_pm_per_V": 3.21, "clamped_permittivity_along_the_field": 14.9, "vibrations_that_give_most": [{"frequency_cm-1": 136, "part_pm_per_V": 2.15, "kinetic_energy": "71% on S and 24% on Bi"}, {"frequency_cm-1": 251, "part_pm_per_V": 0.79, "kinetic_energy": "86% on S"}]}, "r_pm_per_V": {"r51": 5.43, "r13": 2.16, "r42": 1.8, "r23": 1.43, "r33": -0.35}, "electrons_parts_pm_per_V": {"r51": 1.67, "r13": 1.44, "r42": 1.1, "r23": 1.26, "r33": -2.24}, "ions_parts_pm_per_V": {"r51": 3.77, "r13": 0.72, "r42": 0.71, "r23": 0.17, "r33": 1.89}, "refractive_indices_for_light_polarised": {"along a": 2.815, "along b": 2.44, "along c": 2.619}}, "ground_state": {"method": "r²SCAN", "program": "dft", "energy_above_hull_meV_per_atom": 56, "magnetic_order": "none"}, "notes_on_the_results": {"notes": ["The electrons' response keeps r²SCAN's own gap, which is about 1.5 eV on its k-mesh, though a mesh can miss the band edges. The cell is clamped, as above its acoustic resonances, so the part that a piezoelectric strain adds is left out.", "The product n³r is largest for about the same light and field as r."]}, "run_times": {"this_property": ["r²SCAN DFPT Raman tensors and χ⁽²⁾ with their ground state (16 atoms, 48 k-points, 245-point k-mesh for the density and further k-points of its own for the field's response): 18 min on 16 vCPUs (Intel Xeon).", "r²SCAN DFPT Γ-point phonons, permittivity and Born charges with their ground state (16 atoms, 36 k-points, 245-point k-mesh for the density and further k-points of its own for the field's response): 6.2 min on 16 vCPUs (Intel Xeon).", "Together these used 6.6 vCPU-hours."]}}